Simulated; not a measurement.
{"formula": "V3Fe5B2", "space_group": "P4/mbm", "property": "magnetic ground state among collinear orders", "method": {"name": "r²SCAN", "program": "dft", "known_error": "On metals of V to Ni other than oxides and halides in our tests, it told rightly whether a magnet has a net moment or is an antiferromagnet in 82 of 96, made strong magnets' net moments 14% too large on average, and gave moments to 13 of 22 that have no magnetic order. Its competing phases and elements may have used any of our builds. Put on one zero, their energies agreed within 0.13 meV per atom in nine of ten, but about one magnetic run in fifty ended in another state."}, "notes": ["The moments are spins alone, and a site's is that within a sphere whose radius is about 0.4 of its atom's shortest bond.", "A label such as V1 counts that element's sites, in the structure's order.", "The polarisation is averaged over about 0.1 eV.", "Moments that are too large can reverse the polarisation's sign, as they do in iron.", "r²SCAN puts the magnetic metals Cr, Fe and Co too low in energy beside many of their compounds, so one that has been made can seem unstable, most of all where that element is among its competing phases.", "In our tests r²SCAN made most magnetic metals' net moments too large, a few by over half. A weak moment can be several times too large, and even a large one may not be real."], "caution": "Some of these results are doubtful; see the notes after them.", "values": {"magnetic_order": "ferrimagnetic", "kind_of_order_is_decided_in_this_method": false, "net_moment_μB_per_formula_unit": 1.12, "magnetisation_T": 0.13, "site_moments_μB": {"V1": -0.62, "V2": -0.51, "Fe1": -1.06, "Fe2": 1.07, "B": -0.03}, "spin_polarisation_at_fermi_level_percent": 4, "list_of_orders": [{"order": "the ground state's order (spins opposed in all of the Fe2–V1 pairs at 2.38 Å, all of the Fe1–Fe2 pairs at 2.47 Å, none of the Fe1–V2 pairs at 2.52 Å and none of the Fe2–Fe2 pairs at 2.67 Å)", "energy_meV_per_magnetic_atom": -16.6}, {"order": "spins opposed in all of the Fe1–Fe2 pairs at 2.47 Å, all of the Fe1–V2 pairs at 2.52 Å and all of the Fe2–Fe2 pairs at 2.67 Å (0.3 μB on only 2/3 of the V)", "energy_meV_per_magnetic_atom": -6.8}, {"order": "Fe opposed to V (spins opposed in all of the Fe2–V1 pairs at 2.38 Å, none of the Fe1–Fe2 pairs at 2.47 Å, all of the Fe1–V2 pairs at 2.52 Å and none of the Fe2–Fe2 pairs at 2.67 Å) (0.5 to 0.9 μB on Fe)", "energy_meV_per_magnetic_atom": 0}]}, "structure": {"cell": {"a": 8.363, "c": 2.895}, "sites": [["V", "2a", 0, 0, 0], ["V", "4g", 0.1742, 0.6742, 0], ["Fe", "2c", 0, 0.5, 0.5], ["Fe", "8j", 0.0721, 0.2136, 0.5], ["B", "4g", 0.3778, 0.8778, 0]], "relaxed_in": "r²SCAN", "starting_structure": "a guess, made by putting other elements into a known structure and scaling its cell"}, "ground_state": {"method": "r²SCAN", "program": "dft", "energy_above_hull_meV_per_atom": 249}, "notes_on_the_results": {"notes": ["By their coarse meshes of k-points, the list's energies can be several meV off.", "The magnetic order is undecided, since the lowest states are too close to rank with confidence. One of them has a net moment of 0.3 μB per formula unit, and the values are for another. Spins are opposed in all of the Fe2–V1 pairs at 2.38 Å and in all of the Fe1–Fe2 pairs at 2.47 Å.", "This is the lowest state found from 31 collinear starts. The list's distances and energies, per V or Fe atom, are from rougher runs with fewer k-points, on one structure close to the final one. With the two compared states relaxed and with the full k-points, this state lies 1.1 meV per V or Fe atom below parallel spins. The list leaves out further states, from +8.9 up.", "In the relaxed state with parallel spins, an ion's moment is under half of its size here, so that difference isn't a coupling of the spins."]}}